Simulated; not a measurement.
{"series": "Al(C2H5)3* → Al(C2H5)2* + C2H5* on RhAl(110)", "what_changes": "the layer that covers the face", "about": "These values are gathered from the members' own records, and the series may have further members that aren't given here. A pair of members is compared in the methods that have both. The methods disagree on it if two put it in opposite orders, each by more than any stated margin, and it's otherwise too close to tell if one is within that margin. Signs are counted likewise. A percentage is null where the mean size is within the margin. Agreement between methods doesn't show that they're right.", "quantities": [{"quantity": "the top above the free molecule, in eV", "methods_and_checks": ["Plane-wave PAW DFT. rev-vdW-DF2 made the structures and vibrations, from starts that learned potentials proposed, and r²SCAN+rVV10, optB88-vdW and RPBE are single points on those structures. optB88-vdW is close kin to rev-vdW-DF2, so their agreement shows little. RPBE has no dispersion, so it binds large fragments too weakly, to the slab and to each other. A star marks what is adsorbed. Energies are electronic, with no zero-point energy unless they say so. PET-MAD ran with D3 dispersion. A covered cell keeps its whole layer, and no barrier to getting through that is counted. Against 15 barriers of small molecules on Ru, Rh, Ir and NiAl, derived from measurements (three are those of functionals that match molecular beams, one of them RPBE), the mean absolute error was 0.41 eV (46% of the mean size) in rev-vdW-DF2, 0.50 (55%) in r²SCAN+rVV10, 0.35 (39%) in optB88-vdW and 0.16 (18%) in RPBE. On average rev-vdW-DF2 put the 7 from the gas 0.56 eV (77%) too low, the 5 splittings on the surface 0.29 eV (31%) too low and the 3 recombinations 0.28 eV (22%) too high. In rev-vdW-DF2, 29 differences between them of over 0.2 eV (0.87 on average) were 58% off, and 86% had the right sign. So rev-vdW-DF2 missed our pass mark (0.2 eV and 25%, with differences under 50% off and 85% right in sign). RPBE met it. Trends between faces are barely tested. No measured case had a halogen, a precursor or a large ligand, or was on Mo or a silicide. That check is of clean faces. Among spectators only two values were checked, water's binding among O on Ru and CO's barrier to burning among O on Rh (with 0.44 of a layer, against the measured 0.5), and the mean absolute error was 0.18 eV (20% of the mean size) in rev-vdW-DF2, 0.33 (37%) in r²SCAN+rVV10, 0.18 (21%) in optB88-vdW and 0.27 (30%) in RPBE. These are too few for a pass."], "members": [{"member": "none", "r²SCAN+rVV10": -1.84, "optB88-vdW": -1.43, "RPBE": 0.2}, {"member": "CH2CHCH2*, 3 in the cell, or 3.0 a nm²", "note": "In DFT a rough band between a minimum of the reactants and one of the products showed no saddle above both, so the top is the highest minimum on it. Its own record lists doubts.", "rev-vdW-DF2": -0.64, "r²SCAN+rVV10": -0.94, "optB88-vdW": -0.68, "RPBE": 1.62}, {"member": "PF3*, 3 in the cell, or 3.0 a nm²", "note": "The Al–C distance is already 2.65 Å in the minimum before this saddle, as such a bond is stretched in the reactant too. Its own record lists doubts. ", "rev-vdW-DF2": -0.77, "r²SCAN+rVV10": -1.1, "optB88-vdW": -0.84, "RPBE": 1.62}, {"member": "C2H5*, 4 in the cell, or 4.0 a nm²", "note": "The saddle's mode hardly changes the reacting Al–C distance, so it's mainly another motion, such as a turn, a slide or an approach to the slab. Its own record lists doubts. ", "r²SCAN+rVV10": -0.76, "optB88-vdW": -0.37, "RPBE": 2.32}, {"member": "Cl*, 6 in the cell, or 5.9 a nm²", "note": "Its own record lists doubts. ", "rev-vdW-DF2": -0.69, "r²SCAN+rVV10": -0.76, "optB88-vdW": -0.88, "RPBE": 0.97}, {"member": "F*, 10 in the cell, or 9.9 a nm²", "note": "Its own record lists doubts. ", "rev-vdW-DF2": -2.15, "r²SCAN+rVV10": -2.46, "optB88-vdW": -2.36, "RPBE": -0.29}, {"member": "Al*, 16 in the cell, or 15.8 a nm²", "note": "Its own record lists doubts.", "rev-vdW-DF2": -1.37, "r²SCAN+rVV10": -1.34, "optB88-vdW": -1.48, "RPBE": -0.18}, {"member": "Rh*, 16 in the cell, or 15.8 a nm²", "note": "Its own record lists doubts.", "rev-vdW-DF2": -2.99, "r²SCAN+rVV10": -3.4, "optB88-vdW": -3.01, "RPBE": -1.13}]}]}